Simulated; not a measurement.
{"material": "amorphous Hf₀.₉Si₀.₁O₁.₄₅N₀.₃₆ on Si", "family": "amorphous insulators on silicon, germanium and other cubic channels", "design": {"channel": "Si", "host": "Hf", "guest": "Si", "share": 0.1, "nitrogen": 0.2}, "what": "band alignment of amorphous Hf₀.₉Si₀.₁O₁.₄₅N₀.₃₆ and Si(001), as the mean of 10 stacks", "method": "A stack is periodic, with two abrupt interfaces on Si(001), and has no native oxide, interlayer or hydrogen. No fixed charge is added. The insulator has just enough extra anions to take the electrons of the faces' cut bonds. The insulator was melted and quenched between the faces by the learned potential PET-MAD, with every mass set to 25 u, under restraints that keep the channel whole, its back bonds free of anions, the anions apart and the film unpolarised. Then r²SCAN relaxed it for up to about eight steps at one k-point, with the channel's inner planes held, and lined up the two sides by the potentials at their atoms. The insulator's edges are medians over 5 cells of the glass alone, which PET-MAD quenched and r²SCAN relaxed. They are from PBE0 with 1/ε∞ of exact exchange, in one snapshot of PET-MAD's zero-point and 300 K vibrations. The channel's edges are HSE06's at r²SCAN's lattice, with the valence edge raised as spin–orbit coupling raises r²SCAN's. The code is our DFT code, but for the channel's lattice and spin–orbit shift and the glass's ε∞, which are VASP's. VASP is version 6.6.1, in our patched build r9 for the channel, and its unpatched build for the permittivity. Stacks and cells of the glass are tested by their structures, with limits of our own, and those that fail are left out of the means. A stack fails if no chain of bonds leads through its insulator, if it holds a molecule of N₂, or if it partly crystallised. A cell of the glass fails for either of the last two reasons, and also counts as partly crystallised if neighbouring cations' bond-order vectors q₆ overlap by over 0.5 on average. One with a bond between two anions is also run in r²SCAN on 2×2×2 k-points, and fails unless it has a gap of at least 0.5 eV there. Any that fail several tests are counted under only one. The method's own check against measurements was made without these tests. In 4 of the 10 stacks that count, the potential bends inside the channel as if that had lost electrons to the film. The optical permittivity is from r²SCAN in VASP.", "check_against_measurements": {"summary": "This method failed its check, against internal photoemission from one group on 12 channels and photoemission from seven groups on silicon. Between channels, a change in the insulator's conduction edge over the channel's valence edge was 0.68 eV off (root mean square), where 0.5 was allowed and predicting no change gives 0.70. A change of insulator was 0.69 eV off for electrons, against 0.64, and 0.87 for holes, against 0.92. Without silica, both were about twice as far off as predicting no change. Against internal photoemission, the conduction edges of insulators other than silica lay 0.5 eV too low on silicon, on average, and 0.5 eV too high on germanium. Barriers for holes were 0.7 eV too high on average, and Al₂O₃'s and HfO₂'s on silicon 0.9 to 2.3 eV too high. Nine of the alloy channels weren't compared, SiGe among them. The channel's gap, which the barrier for electrons subtracts, is unchecked, as are the density, the permittivity and the bonds.", "properties": {}}, "caveats": ["The potential feels no long-range field, and it sets where the ions near the interface end up, and so the interface's dipole. Melting eight pairs again in r²SCAN moved their mean barriers by up to 0.7 eV, and the standard errors leave that out.", "A stack has a gap if r²SCAN gives it over 0.3 eV at its one k-point. The others are averaged in, and the mean is unsound if they are the majority.", "By our own rule, a cell is partly crystallised if its cations' strongest Bragg peak is over half a perfect crystal's. Glassy ones have 0.15 to 0.4 of it, and some lie between.", "The hybrid's gaps of these glasses can miss those of real films by about 2 eV either way. Silica's is 9.9 eV against a measured 8.9 (Afanas'ev and Stesmans, 2000)."], "against_photoemission": "This very pair wasn't compared. In the check's Hf₀.₉Si₀.₁O₂ on Si, the insulator's conduction edge over the channel's valence edge is 0.25 eV below one group's measured value, and the barrier for holes is 0.63 eV above one group's measured value. Nitrogen moves the valence edge, and this design may miss by another amount.", "percent_of_stacks_with_a_gap": 80.0, "channel_gap_ev": 1.117, "values": {"electron_barrier_ev": 1.335, "hole_barrier_ev": 2.576, "insulator_gap_ev": 5.028, "density_g_cm3": 8.566, "optical_permittivity": 4.418}, "standard_errors_of_sampling": {"electron_barrier_ev": 0.132, "hole_barrier_ev": 0.132, "insulator_gap_ev": 0.072, "density_g_cm3": 0.05, "optical_permittivity": 0.03}, "standard_deviation_between_stacks_ev": 0.386, "with_the_glass_edges_from": {"r2scan": {"electron_barrier_ev": 0.689, "hole_barrier_ev": 1.812}, "hse06": {"electron_barrier_ev": 1.026, "hole_barrier_ev": 2.326}, "dielectric_dependent_pbe0_at_rest": {"electron_barrier_ev": 1.33, "hole_barrier_ev": 2.606}}, "tests_of_the_structures": {"stacks": {"calculated": 10, "passed": 10}, "cells_of_the_glass": {"calculated": 6, "passed": 5, "partly_crystallised": 1}}, "definitions": "The barrier for holes is the channel's valence edge less the insulator's, and that for electrons is the insulator's conduction edge less the channel's. By our own rule, the glass's valence edge passes over one filled level for every 20 anions, which in oxides usually puts it 0.2 to 0.7 eV under the highest, and with nitrogen can put it further. Its conduction edge passes over up to as many empty levels that are spread over fewer than ten atoms.", "run_times": ["r²SCAN and HSE06 on the channel's crystal in our DFT code (8 atoms): 26 s on 16 vCPUs (Intel Xeon).", "melt, quench and vibrations of the glass with PET-MAD, 6 runs (107 atoms): 871 to 2,624 s each on 4 vCPUs (AMD EPYC, Intel Xeon).", "r²SCAN relaxation of the glass in our DFT code, 6 runs (107 atoms): 244 to 1,054 s each on 16 vCPUs (AMD EPYC, Intel Xeon).", "levels of the glass in our DFT code, once with HSE06 and twice with dielectric-dependent PBE0, 6 runs (107 atoms): 476 to 722 s each on 16 vCPUs (AMD EPYC, Intel Xeon).", "melt and quench of the insulator on the channel with PET-MAD, 10 runs (218 atoms): 851 to 2,001 s each on 16 vCPUs (AMD EPYC, Intel Xeon).", "r²SCAN relaxation of the stack in our DFT code, 10 runs (218 atoms): 180 to 528 s each on 16 vCPUs (AMD EPYC, Intel Xeon)."]}